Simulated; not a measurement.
{"formula": "KSr2BiF8", "space_group": "I4/mmm", "property": "orbital make-up of the electronic states", "method": {"name": "r²SCAN, with Löwdin's projections of the states", "program": "our DFT code", "known_error": "In our tests on 61 crystals, our DFT code and VASP agreed within 0.05 eV on a centre and 1 point on a share nine times in ten, but another choice of orbitals often changes a share by 10 to 60% of itself, and typically moves a centre by 0.1 eV, or by 0.3 for an early metal's d and 0.7 for a metal's p."}, "notes": ["Our DFT code projects the states on free atoms' orbitals, made orthogonal by Löwdin's method, and our own script averages over energy, so counts and shares are approximate.", "A shell's centre is the mean energy of the middle 80% of its filled states, over all its element's atoms, and its marks are the means around their 10% and 90% points. Its count includes its share of the bonds, so a formally empty shell has one too.", "What a shell has below the lowest energy that is counted, as in the 2s bands of N, O and F, is left out, so its count can be short.", "Energies are from the valence-band top, and states are counted down to −12 eV, or −17 for K 3p and Bi 6s. A shell may have gaps between its marks, so its centre is a mean and needn't be a level. Weight in a distant band can pull a mark far out, and the centre too.", "The shares of the highest filled and the lowest empty state are means over any states that are degenerate with them. Those within 0.3 eV can differ, since a flatter band nearby can outweigh that state.", "The rest of the states lies in shells that aren't named, such as most elements' outer s, or in no orbital, as between the atoms. Most metals' empty p shells aren't projected on, so their neighbours' counts and shares take in part of that weight.", "The empty d shell of Sr is projected on for the shares, and not for the counts.", "The d shell of Sr is wide enough to take in part of the neighbours' states, so its weight in the filled states can be too high.", "These states are calculated without spin–orbit coupling, which would split Bi 6p.", "The remaining notes are on the crystal's structure and ground state.", "Without spin–orbit coupling, the gap in r²SCAN of a compound of Pb, Bi or Po can be far wider than the real one, as it is in PbTe and Bi₂Te₃.", "With spin–orbit coupling a gap in r²SCAN is usually too narrow, so it needn't be nearer the real one than the gap without."], "values": {"filled_shells": {"K 3p": {"electrons_per_atom": 6.0, "centre_eV": -9.82, "lower_mark_eV": -9.9, "upper_mark_eV": -9.8}, "Bi 6s": {"electrons_per_atom": 1.9, "centre_eV": -6.96, "lower_mark_eV": -8.4, "upper_mark_eV": -0.1}, "Bi 6p": {"electrons_per_atom": 0.9, "centre_eV": -3.53, "lower_mark_eV": -3.7, "upper_mark_eV": -3.3}, "F 2p": {"electrons_per_atom": 5.7, "centre_eV": -2.05, "lower_mark_eV": -3.3, "upper_mark_eV": -1.3}}, "shares_within_0.3_eV_of_the_valence_band_top_percent": {"F 2p": 75, "Bi 6s": 22, "Sr 4d": 1, "the rest": 2}, "shares_within_0.3_eV_of_the_conduction_band_bottom_percent": {"Bi 6p": 57, "F 2p": 12, "Sr 4d": 8, "the rest": 22}, "shares_of_the_highest_filled_state_percent": {"F 2p": 77, "Bi 6s": 22, "the rest": 1}, "shares_of_the_lowest_empty_state_percent": {"Bi 6p": 56, "F 2p": 12, "Sr 4d": 7, "the rest": 25}}, "structure": {"cell": {"a": 5.855, "c": 11.368}, "sites": [["K", "2a", 0, 0, 0], ["Sr", "4d", 0, 0.5, 0.25], ["Bi", "2b", 0, 0, 0.5], ["F", "16m", 0.2312, 0.2312, 0.3746]], "relaxed_in": "r²SCAN", "starting_structure": "a calculated one, made by putting other elements into a structure from the Materials Project or the Crystallography Open Database and relaxing it with the learned potential PET-OMat"}, "ground_state": {"method": "r²SCAN", "program": "our DFT code", "energy_above_hull_meV_per_atom": 9, "magnetic_order": "none"}, "notes_on_the_results": {"notes": ["The highest energy at which K 3p holds most of the states is −9.74 eV, and the next band begins 1.25 eV above that."]}, "run_times": {"this_property": ["Our DFT code, r²SCAN single point with density of states, 2 runs (12 atoms, 5×5×5 k-mesh, 11×11×11 k-mesh for the density of states): 7 to 11 s each on 16 vCPUs (AMD EPYC).", "Of these, the runs added for the analysis of the shells (methods run: r²SCAN) used 2.9 vCPU-minutes.", "Of these, the runs added for the analysis of the band edges (methods run: r²SCAN) used 1.9 vCPU-minutes.", "A calculation may also rest on runs that weren't added for it."]}}